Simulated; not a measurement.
{"formula": "ZnV3O8", "space_group": "Iba2", "property": "infrared spectrum", "method": {"name": "r²SCAN+U (U = 1 eV on V), from the harmonic vibrations at Γ and the Born charges, with those charges from Berry phases, and with the electronic permittivity in HSE06", "program": "dft", "known_error": "In our tests of r²SCAN on 200 measured infrared and Raman lines of 41 crystals, half of the frequencies were within 1.6% and nine in ten within 7%, soft ones worst, but no intensity was compared with a measurement; none of those tests was on a magnet."}, "notes": ["In our tests HSE06's electronic permittivity was 5% below the measured one in MnO, and 7 to 25% below PBEsol+U's in four oxides.", "By symmetry, the optical modes are 36A2, seen in Raman spectra alone; and 35A1 + 35B1 + 35B2, seen in both Raman and infrared spectra.", "Only a few kinds of bond are examined in naming a mode's motion, so it may also stretch others.", "The lines are at their harmonic, transverse frequencies. Stability away from Γ wasn't calculated. Intensities are areas, averaged over directions and for a mole of the formula as it's written. A relative one has the largest as 100, and is null where symmetry forbids the line. Brackets give the direction of the field that is absorbed. Only the main shares of the kinetic energy are given.", "The remaining notes are on the crystal's structure and ground state.", "r²SCAN+U can choose the wrong magnetic order, or give one to a crystal that really has none.", "A U can give moments to a compound with one d electron that really has none, as it does the metal SrVO₃, and VO₂, whose ions really pair."], "caution": "The crystal's structure or ground state is in some doubt; see the notes after the results.", "structure": {"cell": {"a": 9.831, "b": 14.295, "c": 8.417}, "sites": [["Zn", "8c", 0.1723, 0.1561, 0], ["V", "8c", 0.0561, 0.298, 0.6943], ["V", "8c", 0.1591, 0.1505, 0.3836], ["V", "8c", 0.1677, 0.4777, 0.1891], ["O", "8c", 0.0105, 0.1103, 0.4357], ["O", "8c", 0.018, 0.4203, 0.6838], ["O", "8c", 0.0876, 0.2334, 0.2044], ["O", "8c", 0.1449, 0.2624, 0.5316], ["O", "8c", 0.1509, 0.2732, 0.8566], ["O", "8c", 0.2277, 0.4229, 0.0293], ["O", "8c", 0.2247, 0.0814, 0.1997], ["O", "8c", 0.2173, 0.4199, 0.3454]], "relaxed_in": "r²SCAN+U (U = 1 eV on V)", "starting_structure": "a measured one from the Crystallography Open Database"}, "values": {"infrared_active_lines": 105, "strongest_line_cm-1": 620, "its_intensity_km_per_mol": 2619, "total_intensity_km_per_mol": 13560, "highest_polar_longitudinal_frequency_cm-1": 1023, "lines": [{"frequency_cm-1": 69, "symmetry": "B1 (∥ a)", "relative_intensity": 0, "raman_active": true, "kinetic_energy": "O 74%, V 22%"}, {"frequency_cm-1": 79, "symmetry": "A2", "relative_intensity": null, "raman_active": true, "kinetic_energy": "O 39%, Zn 36%, V 25%"}, {"frequency_cm-1": 83, "symmetry": "A1 (∥ c)", "relative_intensity": 0, "raman_active": true, "kinetic_energy": "O 82%"}, {"frequency_cm-1": 103, "symmetry": "A1 (∥ c)", "relative_intensity": 0, "raman_active": true, "kinetic_energy": "Zn 41%, O 39%, V 20%"}, {"frequency_cm-1": 107, "symmetry": "B1 (∥ a)", "relative_intensity": 0, "raman_active": true, "kinetic_energy": "Zn 38%, O 36%, V 26%"}, {"frequency_cm-1": 109, "symmetry": "B2 (∥ b)", "relative_intensity": 0, "raman_active": true, "kinetic_energy": "O 46%, Zn 28%, V 25%"}, {"frequency_cm-1": 111, "symmetry": "A2", "relative_intensity": null, "raman_active": true, "kinetic_energy": "V 44%, O 29%, Zn 27%"}, {"frequency_cm-1": 116, "symmetry": "A2", "relative_intensity": null, "raman_active": true, "kinetic_energy": "Zn 55%, O 25%, V 20%"}, {"frequency_cm-1": 119, "symmetry": "B2 (∥ b)", "relative_intensity": 0, "raman_active": true, "kinetic_energy": "O 62%, V 31%"}, {"frequency_cm-1": 119, "symmetry": "B1 (∥ a)", "relative_intensity": 0, "raman_active": true, "kinetic_energy": "Zn 69%, V 16%"}, {"frequency_cm-1": 125, "symmetry": "B2 (∥ b)", "relative_intensity": 0, "raman_active": true, "kinetic_energy": "Zn 63%, O 19%, V 18%"}, {"frequency_cm-1": 130, "symmetry": "B1 (∥ a)", "relative_intensity": 0, "raman_active": true, "kinetic_energy": "O 53%, V 30%, Zn 17%"}, {"frequency_cm-1": 131, "symmetry": "A1 (∥ c)", "relative_intensity": 0, "raman_active": true, "kinetic_energy": "Zn 64%, O 20%, V 17%"}, {"frequency_cm-1": 135, "symmetry": "A2", "relative_intensity": null, "raman_active": true, "kinetic_energy": "O 44%, Zn 33%, V 23%"}, {"frequency_cm-1": 136, "symmetry": "B2 (∥ b)", "relative_intensity": 0, "raman_active": true, "kinetic_energy": "O 46%, Zn 36%, V 19%"}, {"frequency_cm-1": 136, "symmetry": "B1 (∥ a)", "relative_intensity": 0, "raman_active": true, "kinetic_energy": "O 54%, V 38%"}, {"frequency_cm-1": 146, "symmetry": "A1 (∥ c)", "relative_intensity": 2, "raman_active": true, "kinetic_energy": "V 42%, O 41%, Zn 17%"}, {"frequency_cm-1": 147, "symmetry": "B2 (∥ b)", "relative_intensity": 2, "raman_active": true, "kinetic_energy": "Zn 37%, V 35%, O 28%"}, {"frequency_cm-1": 154, "symmetry": "A2", "relative_intensity": null, "raman_active": true, "kinetic_energy": "O 41%, Zn 31%, V 28%"}, {"frequency_cm-1": 160, "symmetry": "B2 (∥ b)", "relative_intensity": 0, "raman_active": true, "kinetic_energy": "O 44%, V 41%, Zn 16%"}, {"frequency_cm-1": 165, "symmetry": "A1 (∥ c)", "relative_intensity": 0, "raman_active": true, "kinetic_energy": "O 59%, Zn 31%"}, {"frequency_cm-1": 165, "symmetry": "A2", "relative_intensity": null, "raman_active": true, "kinetic_energy": "O 62%, V 34%"}, {"frequency_cm-1": 165, "symmetry": "A1 (∥ c)", "relative_intensity": 0, "raman_active": true, "kinetic_energy": "O 51%, Zn 24%, V 24%"}, {"frequency_cm-1": 169, "symmetry": "B1 (∥ a)", "relative_intensity": 0, "raman_active": true, "kinetic_energy": "O 60%, V 35%"}, {"frequency_cm-1": 172, "symmetry": "A1 (∥ c)", "relative_intensity": 0, "raman_active": true, "kinetic_energy": "V 48%, O 38%"}, {"frequency_cm-1": 173, "symmetry": "B1 (∥ a)", "relative_intensity": 0, "raman_active": true, "kinetic_energy": "O 76%, V 18%"}, {"frequency_cm-1": 176, "symmetry": "A2", "relative_intensity": null, "raman_active": true, "kinetic_energy": "O 60%, V 25%"}, {"frequency_cm-1": 182, "symmetry": "B2 (∥ b)", "relative_intensity": 0, "raman_active": true, "kinetic_energy": "O 66%, V 28%"}, {"frequency_cm-1": 183, "symmetry": "A2", "relative_intensity": null, "raman_active": true, "kinetic_energy": "O 79%"}, {"frequency_cm-1": 185, "symmetry": "B2 (∥ b)", "relative_intensity": 0, "raman_active": true, "kinetic_energy": "O 48%, V 39%"}, {"frequency_cm-1": 185, "symmetry": "B1 (∥ a)", "relative_intensity": 3, "raman_active": true, "kinetic_energy": "Zn 52%, O 35%"}, {"frequency_cm-1": 187, "symmetry": "A1 (∥ c)", "relative_intensity": 0, "raman_active": true, "kinetic_energy": "O 79%, V 16%"}, {"frequency_cm-1": 193, "symmetry": "A2", "relative_intensity": null, "raman_active": true, "kinetic_energy": "O 54%, V 26%, Zn 20%"}, {"frequency_cm-1": 195, "symmetry": "B2 (∥ b)", "relative_intensity": 0, "raman_active": true, "kinetic_energy": "O 71%, V 18%"}, {"frequency_cm-1": 201, "symmetry": "B1 (∥ a)", "relative_intensity": 1, "raman_active": true, "kinetic_energy": "O 47%, Zn 27%, V 26%"}, {"frequency_cm-1": 210, "symmetry": "B1 (∥ a)", "relative_intensity": 0, "raman_active": true, "kinetic_energy": "O 60%, V 37%"}, {"frequency_cm-1": 213, "symmetry": "A1 (∥ c)", "relative_intensity": 1, "raman_active": true, "kinetic_energy": "O 65%, V 22%"}, {"frequency_cm-1": 213, "symmetry": "B2 (∥ b)", "relative_intensity": 0, "raman_active": true, "kinetic_energy": "O 62%, V 27%"}, {"frequency_cm-1": 216, "symmetry": "A1 (∥ c)", "relative_intensity": 2, "raman_active": true, "kinetic_energy": "V 49%, O 43%"}, {"frequency_cm-1": 216, "symmetry": "A2", "relative_intensity": null, "raman_active": true, "kinetic_energy": "O 58%, V 27%, Zn 15%"}, {"frequency_cm-1": 218, "symmetry": "A2", "relative_intensity": null, "raman_active": true, "kinetic_energy": "O 65%, V 25%"}, {"frequency_cm-1": 219, "symmetry": "B1 (∥ a)", "relative_intensity": 0, "raman_active": true, "kinetic_energy": "O 69%, V 27%"}, {"frequency_cm-1": 227, "symmetry": "B2 (∥ b)", "relative_intensity": 0, "raman_active": true, "kinetic_energy": "O 65%, V 20%"}, {"frequency_cm-1": 231, "symmetry": "A1 (∥ c)", "relative_intensity": 3, "raman_active": true, "kinetic_energy": "O 53%, V 26%, Zn 20%"}, {"frequency_cm-1": 241, "symmetry": "A2", "relative_intensity": null, "raman_active": true, "kinetic_energy": "O 55%, V 40%"}, {"frequency_cm-1": 245, "symmetry": "B1 (∥ a)", "relative_intensity": 4, "raman_active": true, "kinetic_energy": "O 52%, V 30%, Zn 17%"}, {"frequency_cm-1": 252, "symmetry": "A2", "relative_intensity": null, "raman_active": true, "kinetic_energy": "O 66%, V 30%"}, {"frequency_cm-1": 254, "symmetry": "A1 (∥ c)", "relative_intensity": 3, "raman_active": true, "kinetic_energy": "O 65%, V 33%"}, {"frequency_cm-1": 256, "symmetry": "B2 (∥ b)", "relative_intensity": 10, "raman_active": true, "kinetic_energy": "O 60%, V 30%"}, {"frequency_cm-1": 259, "symmetry": "A1 (∥ c)", "relative_intensity": 0, "raman_active": true, "kinetic_energy": "O 83%"}, {"frequency_cm-1": 259, "symmetry": "B2 (∥ b)", "relative_intensity": 0, "raman_active": true, "kinetic_energy": "O 85%"}, {"frequency_cm-1": 262, "symmetry": "A2", "relative_intensity": null, "raman_active": true, "kinetic_energy": "O 73%, V 19%"}, {"frequency_cm-1": 266, "symmetry": "B1 (∥ a)", "relative_intensity": 16, "raman_active": true, "kinetic_energy": "O 54%, V 44%"}, {"frequency_cm-1": 269, "symmetry": "A2", "relative_intensity": null, "raman_active": true, "kinetic_energy": "O 54%, V 41%"}, {"frequency_cm-1": 273, "symmetry": "B1 (∥ a)", "relative_intensity": 0, "raman_active": true, "kinetic_energy": "O 88%"}, {"frequency_cm-1": 277, "symmetry": "B1 (∥ a)", "relative_intensity": 3, "raman_active": true, "kinetic_energy": "O 76%"}, {"frequency_cm-1": 280, "symmetry": "B2 (∥ b)", "relative_intensity": 7, "raman_active": true, "kinetic_energy": "O 77%, V 22%"}, {"frequency_cm-1": 281, "symmetry": "A1 (∥ c)", "relative_intensity": 2, "raman_active": true, "kinetic_energy": "O 62%, V 37%"}, {"frequency_cm-1": 300, "symmetry": "A1 (∥ c)", "relative_intensity": 2, "raman_active": true, "kinetic_energy": "O 59%, V 36%"}, {"frequency_cm-1": 302, "symmetry": "B2 (∥ b)", "relative_intensity": 0, "raman_active": true, "kinetic_energy": "O 48%, V 44%"}, {"frequency_cm-1": 305, "symmetry": "A2", "relative_intensity": null, "raman_active": true, "kinetic_energy": "O 51%, V 45%"}, {"frequency_cm-1": 307, "symmetry": "A1 (∥ c)", "relative_intensity": 0, "raman_active": true, "kinetic_energy": "O 76%, V 22%"}, {"frequency_cm-1": 307, "symmetry": "A2", "relative_intensity": null, "raman_active": true, "kinetic_energy": "O 90%"}, {"frequency_cm-1": 309, "symmetry": "B2 (∥ b)", "relative_intensity": 2, "raman_active": true, "kinetic_energy": "O 73%, V 21%"}, {"frequency_cm-1": 312, "symmetry": "B1 (∥ a)", "relative_intensity": 0, "raman_active": true, "kinetic_energy": "O 63%, V 36%"}, {"frequency_cm-1": 318, "symmetry": "A1 (∥ c)", "relative_intensity": 8, "raman_active": true, "kinetic_energy": "O 58%, V 41%"}, {"frequency_cm-1": 318, "symmetry": "B2 (∥ b)", "relative_intensity": 0, "raman_active": true, "kinetic_energy": "O 88%"}, {"frequency_cm-1": 324, "symmetry": "A2", "relative_intensity": null, "raman_active": true, "kinetic_energy": "O 70%, V 26%"}, {"frequency_cm-1": 326, "symmetry": "B1 (∥ a)", "relative_intensity": 0, "raman_active": true, "kinetic_energy": "O 66%, V 31%"}, {"frequency_cm-1": 339, "symmetry": "A1 (∥ c)", "relative_intensity": 0, "raman_active": true, "kinetic_energy": "O 56%, V 35%"}, {"frequency_cm-1": 341, "symmetry": "B2 (∥ b)", "relative_intensity": 14, "raman_active": true, "kinetic_energy": "O 76%, V 23%"}, {"frequency_cm-1": 349, "symmetry": "B1 (∥ a)", "relative_intensity": 3, "raman_active": true, "kinetic_energy": "O 55%, V 44%"}, {"frequency_cm-1": 353, "symmetry": "B1 (∥ a)", "relative_intensity": 0, "raman_active": true, "kinetic_energy": "O 83%, V 17%"}, {"frequency_cm-1": 355, "symmetry": "B2 (∥ b)", "relative_intensity": 0, "raman_active": true, "kinetic_energy": "O 70%, V 28%"}, {"frequency_cm-1": 356, "symmetry": "A2", "relative_intensity": null, "raman_active": true, "kinetic_energy": "O 74%, V 23%"}, {"frequency_cm-1": 357, "symmetry": "B1 (∥ a)", "relative_intensity": 9, "raman_active": true, "kinetic_energy": "O 67%, V 30%"}, {"frequency_cm-1": 359, "symmetry": "A2", "relative_intensity": null, "raman_active": true, "kinetic_energy": "O 75%, V 23%"}, {"frequency_cm-1": 363, "symmetry": "B2 (∥ b)", "relative_intensity": 0, "raman_active": true, "kinetic_energy": "O 68%, V 31%"}, {"frequency_cm-1": 365, "symmetry": "A1 (∥ c)", "relative_intensity": 2, "raman_active": true, "kinetic_energy": "O 61%, V 37%"}, {"frequency_cm-1": 368, "symmetry": "B1 (∥ a)", "relative_intensity": 0, "raman_active": true, "kinetic_energy": "O 78%, V 21%"}, {"frequency_cm-1": 368, "symmetry": "A1 (∥ c)", "relative_intensity": 0, "raman_active": true, "kinetic_energy": "O 70%, V 28%"}, {"frequency_cm-1": 372, "symmetry": "A2", "relative_intensity": null, "raman_active": true, "kinetic_energy": "O 71%, V 28%"}, {"frequency_cm-1": 384, "symmetry": "A2", "relative_intensity": null, "raman_active": true, "kinetic_energy": "O 54%, V 45%"}, {"frequency_cm-1": 385, "symmetry": "B2 (∥ b)", "relative_intensity": 3, "raman_active": true, "kinetic_energy": "O 78%, V 19%"}, {"frequency_cm-1": 385, "symmetry": "A1 (∥ c)", "relative_intensity": 0, "raman_active": true, "kinetic_energy": "O 85%"}, {"frequency_cm-1": 395, "symmetry": "A2", "relative_intensity": null, "raman_active": true, "kinetic_energy": "O 77%, V 21%"}, {"frequency_cm-1": 401, "symmetry": "B1 (∥ a)", "relative_intensity": 0, "raman_active": true, "kinetic_energy": "O 77%, V 22%"}, {"frequency_cm-1": 403, "symmetry": "B2 (∥ b)", "relative_intensity": 2, "raman_active": true, "kinetic_energy": "O 70%, V 29%"}, {"frequency_cm-1": 405, "symmetry": "A1 (∥ c)", "relative_intensity": 3, "raman_active": true, "kinetic_energy": "O 93%"}, {"frequency_cm-1": 409, "symmetry": "A2", "relative_intensity": null, "raman_active": true, "kinetic_energy": "O 83%, V 17%"}, {"frequency_cm-1": 412, "symmetry": "B2 (∥ b)", "relative_intensity": 2, "raman_active": true, "kinetic_energy": "O 87%"}, {"frequency_cm-1": 412, "symmetry": "A1 (∥ c)", "relative_intensity": 1, "raman_active": true, "kinetic_energy": "O 76%, V 24%"}, {"frequency_cm-1": 419, "symmetry": "A2", "relative_intensity": null, "raman_active": true, "kinetic_energy": "O 70%, V 28%"}, {"frequency_cm-1": 420, "symmetry": "B1 (∥ a)", "relative_intensity": 1, "raman_active": true, "kinetic_energy": "O 79%, V 20%"}, {"frequency_cm-1": 421, "symmetry": "B2 (∥ b)", "relative_intensity": 2, "raman_active": true, "kinetic_energy": "O 80%, V 19%"}, {"frequency_cm-1": 425, "symmetry": "B1 (∥ a)", "relative_intensity": 1, "raman_active": true, "kinetic_energy": "O 88%"}, {"frequency_cm-1": 427, "symmetry": "B2 (∥ b)", "relative_intensity": 0, "raman_active": true, "kinetic_energy": "O 65%, V 34%"}, {"frequency_cm-1": 430, "symmetry": "A1 (∥ c)", "relative_intensity": 0, "raman_active": true, "kinetic_energy": "O 85%"}, {"frequency_cm-1": 431, "symmetry": "B1 (∥ a)", "relative_intensity": 0, "raman_active": true, "kinetic_energy": "O 81%, V 17%"}, {"frequency_cm-1": 446, "symmetry": "A2", "relative_intensity": null, "raman_active": true, "kinetic_energy": "O 74%, V 26%"}, {"frequency_cm-1": 454, "symmetry": "A1 (∥ c)", "relative_intensity": 0, "raman_active": true, "kinetic_energy": "O 54%, V 45%"}, {"frequency_cm-1": 484, "symmetry": "B2 (∥ b)", "relative_intensity": 0, "raman_active": true, "kinetic_energy": "O 80%, V 20%", "motion": "stretches V–O"}, {"frequency_cm-1": 493, "symmetry": "A1 (∥ c)", "relative_intensity": 15, "raman_active": true, "kinetic_energy": "O 84%, V 16%"}, {"frequency_cm-1": 494, "symmetry": "A2", "relative_intensity": null, "raman_active": true, "kinetic_energy": "O 83%, V 16%"}, {"frequency_cm-1": 496, "symmetry": "B1 (∥ a)", "relative_intensity": 0, "raman_active": true, "kinetic_energy": "O 83%, V 16%", "motion": "stretches V–O"}, {"frequency_cm-1": 510, "symmetry": "A2", "relative_intensity": null, "raman_active": true, "kinetic_energy": "O 95%"}, {"frequency_cm-1": 513, "symmetry": "A1 (∥ c)", "relative_intensity": 3, "raman_active": true, "kinetic_energy": "O 93%"}, {"frequency_cm-1": 523, "symmetry": "B2 (∥ b)", "relative_intensity": 4, "raman_active": true, "kinetic_energy": "O 83%, V 17%"}, {"frequency_cm-1": 551, "symmetry": "B1 (∥ a)", "relative_intensity": 23, "raman_active": true, "kinetic_energy": "O 74%, V 26%"}, {"frequency_cm-1": 620, "symmetry": "B2 (∥ b)", "relative_intensity": 100, "raman_active": true, "kinetic_energy": "O 67%, V 33%", "motion": "stretches V–O"}, {"frequency_cm-1": 634, "symmetry": "B1 (∥ a)", "relative_intensity": 25, "raman_active": true, "kinetic_energy": "O 68%, V 32%", "motion": "stretches V–O"}, {"frequency_cm-1": 636, "symmetry": "A2", "relative_intensity": null, "raman_active": true, "kinetic_energy": "O 85%", "motion": "stretches V–O"}, {"frequency_cm-1": 640, "symmetry": "A1 (∥ c)", "relative_intensity": 8, "raman_active": true, "kinetic_energy": "O 85%, V 15%", "motion": "stretches V–O"}, {"frequency_cm-1": 677, "symmetry": "B1 (∥ a)", "relative_intensity": 0, "raman_active": true, "kinetic_energy": "O 79%, V 20%", "motion": "stretches V–O"}, {"frequency_cm-1": 702, "symmetry": "B2 (∥ b)", "relative_intensity": 2, "raman_active": true, "kinetic_energy": "O 82%, V 18%", "motion": "stretches V–O"}, {"frequency_cm-1": 775, "symmetry": "A1 (∥ c)", "relative_intensity": 58, "raman_active": true, "kinetic_energy": "O 66%, V 34%", "motion": "stretches V–O"}, {"frequency_cm-1": 784, "symmetry": "A2", "relative_intensity": null, "raman_active": true, "kinetic_energy": "O 79%, V 21%", "motion": "stretches V–O"}, {"frequency_cm-1": 787, "symmetry": "A1 (∥ c)", "relative_intensity": 0, "raman_active": true, "kinetic_energy": "O 80%, V 20%", "motion": "stretches V–O"}, {"frequency_cm-1": 787, "symmetry": "A2", "relative_intensity": null, "raman_active": true, "kinetic_energy": "O 66%, V 34%", "motion": "stretches V–O"}, {"frequency_cm-1": 806, "symmetry": "A1 (∥ c)", "relative_intensity": 8, "raman_active": true, "kinetic_energy": "O 70%, V 30%", "motion": "stretches V–O"}, {"frequency_cm-1": 812, "symmetry": "B2 (∥ b)", "relative_intensity": 0, "raman_active": true, "kinetic_energy": "O 72%, V 28%", "motion": "stretches V–O"}, {"frequency_cm-1": 815, "symmetry": "B1 (∥ a)", "relative_intensity": 30, "raman_active": true, "kinetic_energy": "O 68%, V 32%", "motion": "stretches V–O"}, {"frequency_cm-1": 841, "symmetry": "B2 (∥ b)", "relative_intensity": 4, "raman_active": true, "kinetic_energy": "O 74%, V 26%", "motion": "stretches V–O"}, {"frequency_cm-1": 845, "symmetry": "B1 (∥ a)", "relative_intensity": 1, "raman_active": true, "kinetic_energy": "O 74%, V 26%", "motion": "stretches V–O"}, {"frequency_cm-1": 860, "symmetry": "B1 (∥ a)", "relative_intensity": 3, "raman_active": true, "kinetic_energy": "O 92%", "motion": "stretches V–O"}, {"frequency_cm-1": 862, "symmetry": "A2", "relative_intensity": null, "raman_active": true, "kinetic_energy": "O 76%, V 24%", "motion": "stretches V–O"}, {"frequency_cm-1": 873, "symmetry": "B2 (∥ b)", "relative_intensity": 11, "raman_active": true, "kinetic_energy": "O 90%", "motion": "stretches V–O"}, {"frequency_cm-1": 876, "symmetry": "A1 (∥ c)", "relative_intensity": 25, "raman_active": true, "kinetic_energy": "O 84%, V 16%", "motion": "stretches V–O"}, {"frequency_cm-1": 891, "symmetry": "A2", "relative_intensity": null, "raman_active": true, "kinetic_energy": "O 92%", "motion": "stretches V–O"}, {"frequency_cm-1": 894, "symmetry": "B2 (∥ b)", "relative_intensity": 0, "raman_active": true, "kinetic_energy": "O 74%, V 26%", "motion": "stretches V–O"}, {"frequency_cm-1": 896, "symmetry": "A1 (∥ c)", "relative_intensity": 7, "raman_active": true, "kinetic_energy": "O 84%, V 16%", "motion": "stretches V–O"}, {"frequency_cm-1": 907, "symmetry": "B1 (∥ a)", "relative_intensity": 23, "raman_active": true, "kinetic_energy": "O 79%, V 21%", "motion": "stretches V–O"}, {"frequency_cm-1": 924, "symmetry": "A2", "relative_intensity": null, "raman_active": true, "kinetic_energy": "O 75%, V 25%", "motion": "stretches V–O"}, {"frequency_cm-1": 953, "symmetry": "A1 (∥ c)", "relative_intensity": 7, "raman_active": true, "kinetic_energy": "O 81%, V 19%", "motion": "stretches V–O"}, {"frequency_cm-1": 962, "symmetry": "B1 (∥ a)", "relative_intensity": 10, "raman_active": true, "kinetic_energy": "O 81%, V 19%", "motion": "stretches V–O"}, {"frequency_cm-1": 964, "symmetry": "B2 (∥ b)", "relative_intensity": 9, "raman_active": true, "kinetic_energy": "O 82%, V 18%", "motion": "stretches V–O"}, {"frequency_cm-1": 967, "symmetry": "A2", "relative_intensity": null, "raman_active": true, "kinetic_energy": "O 77%, V 23%", "motion": "stretches V–O"}, {"frequency_cm-1": 969, "symmetry": "B1 (∥ a)", "relative_intensity": 3, "raman_active": true, "kinetic_energy": "O 78%, V 22%", "motion": "stretches V–O"}, {"frequency_cm-1": 981, "symmetry": "A1 (∥ c)", "relative_intensity": 8, "raman_active": true, "kinetic_energy": "O 82%, V 18%", "motion": "stretches V–O"}, {"frequency_cm-1": 994, "symmetry": "B2 (∥ b)", "relative_intensity": 2, "raman_active": true, "kinetic_energy": "O 77%, V 23%", "motion": "stretches V–O"}, {"frequency_cm-1": 1015, "symmetry": "A2", "relative_intensity": null, "raman_active": true, "kinetic_energy": "O 80%, V 20%", "motion": "stretches V–O"}]}, "ground_state": {"method": "r²SCAN+U", "program": "dft", "energy_above_hull_meV_per_atom": 0, "magnetic_order": "ferromagnetic", "kind_of_order_is_decided_in_this_method": false}, "notes_on_the_results": {"notes": ["The Born charges, as means over directions and each element's atoms, are 2.77 for Zn, 4.55 for V and −2.05 for O. A line's dipole needn't follow from the mean Born charges, since their principal values run from 3.41 to 6.01 for V and from −4.61 to −0.44 for O.", "The remaining notes are on the crystal's structure and ground state.", "The magnetic order is undecided, since the lowest states are too close to rank with confidence.", "The gap depends on the order: in r²SCAN+U and on the same k-points, another state, with opposed spins and no net moment, has a gap that is 0.06 eV wider."]}, "run_times": {"this_property": ["r²SCAN+U finite-difference Γ-point phonons with their ground state (48 atoms, 32 k-points, spin-polarised): 92 min on 16 vCPUs (AMD EPYC).", "r²SCAN+U single point with Berry-phase polarisation, 73 runs (48 atoms, 4×4×4 k-mesh, spin-polarised): 5.2 to 16 min each on 16 vCPUs (AMD EPYC), summing to 12 h.", "HSE06 single point (48 atoms, 16 k-points, spin-polarised): 18 min on 16 vCPUs (AMD EPYC).", "HSE06 DFPT permittivity and Born charges with their ground state (48 atoms, 16 k-points, spin-polarised): 98 min on 32 vCPUs (AMD EPYC).", "Together these used 267 vCPU-hours."]}}